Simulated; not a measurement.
{"formula": "BaMgIn2Ga2", "space_group": "P-3m1", "property": "orbital make-up of the electronic states", "method": {"name": "r²SCAN, with Löwdin's projections of the states", "program": "our DFT code", "known_error": "In our tests on 61 crystals, our DFT code and VASP agreed within 0.05 eV on a centre and 1 point on a share nine times in ten, but another choice of orbitals often changes a share by 10 to 60% of itself, and typically moves a centre by 0.1 eV, or by 0.3 for an early metal's d and 0.7 for a metal's p."}, "notes": ["Our DFT code projects the states on free atoms' orbitals, made orthogonal by Löwdin's method, and our own script averages over energy, so counts and shares are approximate.", "A shell's centre is the mean energy of the middle 80% of its filled states, over all its element's atoms, and its marks are the means around their 10% and 90% points. Its count includes its share of the bonds, so a formally empty shell has one too.", "Energies are from the Fermi level, and states are counted down to −17 eV. A shell may have gaps between its marks, so its centre is a mean and needn't be a level. Weight in a distant band can pull a mark far out, and the centre too.", "Densities of states are of both spins, and are converged to about 5%, except beside narrow peaks and in dips. Those at the Fermi level are averaged over about 0.1 eV, so beside a steep edge they take in its tail.", "The rest of the states lies in shells that aren't named, such as most elements' outer s, or in no orbital, as between the atoms. Most metals' empty p shells aren't projected on, so their neighbours' counts and shares take in part of that weight.", "The empty d shell of Ba is projected on for the shares, and not for the counts.", "The d shell of Ba is wide enough to take in part of the neighbours' states, so its weight at the Fermi level can be too high.", "These states are calculated without spin–orbit coupling, which would split Ba 5p and In 5p."], "structure": {"cell": {"a": 4.843, "c": 7.726}, "sites": [["Ba", "1a", 0, 0, 0], ["Mg", "1b", 0, 0, 0.5], ["In", "2d", "1/3", "2/3", 0.3118], ["Ga", "2d", "1/3", "2/3", 0.6971]], "relaxed_in": "r²SCAN", "starting_structure": "a calculated one from the Alexandria database"}, "values": {"filled_shells": {"Ba 5p": {"electrons_per_atom": 5.9, "centre_eV": -13.85, "lower_mark_eV": -14.0, "upper_mark_eV": -13.5}, "In 5s": {"electrons_per_atom": 1.2, "centre_eV": -5.51, "lower_mark_eV": -8.8, "upper_mark_eV": -1.5}, "In 5p": {"electrons_per_atom": 2.4, "centre_eV": -2.99, "lower_mark_eV": -7.7, "upper_mark_eV": -0.5}, "Ga 4s": {"electrons_per_atom": 1.3, "centre_eV": -5.94, "lower_mark_eV": -8.8, "upper_mark_eV": -1.6}, "Ga 4p": {"electrons_per_atom": 2.5, "centre_eV": -2.7, "lower_mark_eV": -7.1, "upper_mark_eV": -0.4}}, "states_at_the_fermi_level_per_eV_per_atom": 0.5, "mean_states_per_eV_per_atom_in_ranges_from_the_fermi_level": {"−1.5 to 0 eV": 0.47, "−0.3 to 0 eV": 0.54, "0 to 0.3 eV": 0.47, "0 to 1.5 eV": 0.4}, "shares_at_the_fermi_level_percent": {"Ga 4p": 31, "In 5p": 25, "Ba 5d": 24, "In 5s": 6, "Ga 4s": 5, "the rest": 8}, "states_at_the_fermi_level_per_eV_per_atom_of_its_element": {"Ba 5d": 0.74, "In 5s": 0.086, "In 5p": 0.37, "Ga 4s": 0.081, "Ga 4p": 0.47}}, "ground_state": {"method": "r²SCAN", "program": "our DFT code", "energy_above_hull_meV_per_atom": 96, "magnetic_order": "none"}, "notes_on_the_results": {"notes": ["Within 1.5 eV of the Fermi level the density of states, per eV and atom and averaged over about 0.1 eV, is highest (0.63) at +1.20 eV. Within 1.5 eV of the Fermi level it is lowest (0.25) at +0.50 eV."]}, "run_times": {"this_property": ["Our DFT code, r²SCAN single point with density of states, 2 runs (6 atoms, 405 k-points, 2,304-point k-mesh for the density of states): 12 to 13 s each on 16 vCPUs (AMD EPYC).", "Of these, the runs added for the analysis of the shells (methods run: r²SCAN) used 3.5 vCPU-minutes.", "Of these, the runs added for the analysis of the Fermi level (methods run: r²SCAN) used 3.2 vCPU-minutes.", "A calculation may also rest on runs that weren't added for it."]}}